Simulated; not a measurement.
{"reaction": "Zr(MeCp)2Me(OMe) + H2O → Zr(MeCp)Me(OH)(OMe) + MeCpH", "what": "Exchange of MeCp in methoxo(methyl)bis(methylcyclopentadienyl)zirconium with H2O, in the gas", "ligands": {"MeCp": "methylcyclopentadienyl", "Me": "methyl", "OMe": "methoxo", "OH": "hydroxo"}, "about": "Each species is calculated as one uncharged molecule in vacuum, in its lowest form found, whatever its form in a real solid, liquid or vapour. Molecules are chosen to fill series, and some have never been made.", "series": ["Exchange of MeCp in Zr(MeCp)2Me(OMe) with a co-reactant, in the gas"], "method": {"program": "The DFT code, in Gaussian basis sets, with all electrons and scalar relativity (X2C).", "structures": "Shapes, conformers and spins were searched with the learned potential OrbMol-v2. The lowest few of each spin were then relaxed in PBE0-D3(BJ), which also gave the harmonic vibrations. That used x2c-TZVPPall on C and H, and the energies' basis on other atoms.", "energies": "Single points on those structures, each with a search for lower electronic states, in x2c-TZVPPall (quadruple zeta from K on) with added diffuse functions, and with no counterpoise correction. Open shells are unrestricted, and so is a singlet where that lowers it. Each species has the spin that is lowest in ωB97M-V, which is the main method. ωB97M(2) is a double hybrid.", "CCSD(T)": "On restricted Hartree–Fock orbitals, in x2c-TZVPPall, plus MP2's change on going to x2c-QZVPPall with added diffuse functions. Hf to Hg instead have cc-pwCVTZ-PP and cc-pwCVQZ-PP, with core potentials. The valence is correlated, with any shells just under it, and the rest is frozen. It isn't extrapolated to a complete basis.", "thermal_terms": "An ideal gas at 1 bar, of rigid rotors with PBE0-D3(BJ)'s unscaled harmonic vibrations. The entropy of modes under about 100 cm⁻¹ is damped by Grimme's formula. Only one conformer counts, so entropies and free energies of floppy molecules are rough. All the methods share these terms, and the spin–orbit shift.", "charges_and_bond_orders": "Intrinsic charges and spin populations come from the DFT code's own form of intrinsic atomic orbitals, and bond orders are Wiberg–Mayer indices in similar orbitals.", "spin_orbit_coupling": "Its shift is that of self-consistent two-component PBE0, in a triple-zeta basis with spin–orbit core potentials on heavy atoms. A light degenerate radical has its first-order lowering instead, and a free F, Cl or Br atom has its hydride's shift plus that lowering (an atom's from the DFT code's built-in PBE atom)."}, "check_against_measurements": "This reaction counts as unchecked, as the check had too few cases like it. On 30 measured exchange enthalpies (nearly all the mean, per ligand, of replacing all of a centre's halides, methyls or hydrides with HF or water), ωB97M-V is off by a mean of 5 kJ/mol (11%), and passes the marks that were set beforehand.", "check_of_the_search": "Of 139 random reactions that were searched again, with 2.5 times the effort and other random starts, 0 of 263 species and 2 of 32 saddles came out over 4 kJ/mol lower. The largest fall in a barrier was 41 kJ/mol (13%). The reaction enthalpies moved by a mean of 0.1 kJ/mol (0.04%). That leaves out 1 whose repeat hadn't ended.", "products_less_reactants": {"enthalpy_at_298_K_kJ_per_mol": {"ωB97M-V": 26.0, "PBE0-D3(BJ)": 25.8, "r²SCAN-D4": 17.4, "ωB97M(2)": 33.8, "CCSD(T)": 31.8}, "agreement": "The 5 values agree on its sign. They span 16 kJ/mol, or 63% of ωB97M-V's.", "its_parts_kJ_per_mol": {"ωB97M-V electronic energy": 31.3, "spin–orbit shift": 0.0, "PBE0-D3(BJ) zero-point energy": -3.9, "heating to 298 K": -1.4}, "PBE0-D3(BJ)_entropy_at_298_K_J_per_mol_K": 63, "ωB97M-V_Gibbs_energy_at_1_bar_kJ_per_mol": {"298 K": 7, "500 K": -6, "700 K": -19}, "D3(BJ)_dispersion's_part_of_PBE0's_value_kJ_per_mol": 23.6}, "barrier": {"path": "One step, in the reactant's spin, in which one molecule of the co-reactant binds to the centre, and passes a hydrogen to the leaving ligand's donor atom. No other mechanism was searched, and one may be faster. Any complex of the two reactants isn't calculated here. Where a Lewis acid meets a base such as NH3 or H2O, the barrier from their complex can be higher by 100 kJ/mol or more.", "search": "It's the lowest found in 32 tries with the learned potential OrbMol-v2, refined in PBE0-D3(BJ). Only the potential's own saddle, which lies close by, was followed downhill to both sides.", "check_against_measurements": "This kind of step is unchecked, as the check had no such case. A check on 9 measured activation energies (of β-hydride elimination from alkyls of B, Al and Ga, and of the decay of SiH4, Si2H6 and GeH4) missed its marks, as only 5 gave a saddle in PBE0. With ωB97M-V added for such saddles, 9 of the same cases give one, and ωB97M-V is off by a mean of 10 kJ/mol (6.3%), and most on Si2H6, whose saddle lies under its products. Its changes between like molecules are 83% off, and too few are clear for a verdict.", "from_the_separate_reactants_to_the_saddle_without_tunnelling": {"enthalpy_at_298_K_kJ_per_mol": {"ωB97M-V": 88.3, "PBE0-D3(BJ)": 77.7, "r²SCAN-D4": 63.9, "ωB97M(2)": 94.8, "CCSD(T)": 95.2}, "agreement": "The 5 values agree on its sign. They span 31 kJ/mol, or 36% of ωB97M-V's.", "its_parts_kJ_per_mol": {"ωB97M-V electronic energy": 100.0, "spin–orbit shift": 0.0, "PBE0-D3(BJ) zero-point energy": -7.7, "heating to 298 K": -4.0}, "PBE0-D3(BJ)_entropy_at_298_K_J_per_mol_K": -148, "ωB97M-V_Gibbs_energy_at_1_bar_kJ_per_mol": {"298 K": 132, "500 K": 164, "700 K": 195}, "D3(BJ)_dispersion's_part_of_PBE0's_value_kJ_per_mol": -6.4}, "saddle_in_PBE0-D3(BJ)": {"imaginary_wavenumber_cm⁻¹": 954, "breaking": [{"bond": "O–H", "length_Å": 1.322, "order": 0.34}, {"bond": "Zr–C", "length_Å": 3.773, "order": 0.03}], "forming": [{"bond": "C–H", "length_Å": 1.313, "order": 0.45}, {"bond": "Zr–O", "length_Å": 2.129, "order": 0.56}], "moving_hydrogen's_intrinsic_charge_e": 0.31, "centre's_intrinsic_charge_e": 1.49, "atoms_Å": "Zr 0.000 0.000 0.000; C 2.457 -0.407 -0.371; C 1.916 -1.602 0.151; C 2.235 -2.210 1.475; C 1.029 -2.115 -0.825; C 1.034 -1.251 -1.941; C 1.920 -0.194 -1.658; H 3.138 0.248 0.151; H 1.404 -2.807 1.850; H 2.464 -1.443 2.216; H 3.106 -2.867 1.396; H 0.437 -3.012 -0.722; H 0.449 -1.369 -2.839; H 2.134 0.645 -2.302; C 0.726 3.609 0.828; C -0.722 3.657 0.749; C -1.611 4.241 1.788; C -1.100 2.965 -0.372; C 0.082 2.547 -1.082; C 1.187 3.010 -0.395; H 1.321 4.287 1.429; H -1.435 3.788 2.769; H -2.662 4.091 1.536; H -1.441 5.315 1.903; H -2.116 2.768 -0.681; H 0.092 2.080 -2.056; H 2.222 2.874 -0.674; C -1.696 0.014 -1.520; H -1.961 -1.030 -1.725; H -1.543 0.507 -2.483; H -2.570 0.475 -1.045; C -1.695 -2.232 1.629; O -1.068 -1.088 1.168; H -1.101 -3.129 1.410; H -2.674 -2.352 1.154; H -1.845 -2.182 2.713; O 0.606 1.152 1.685; H 0.726 2.443 1.430; H 0.092 0.987 2.477"}}, "rates": {"method": "Transition-state theory for this one path, with no tunnelling or recrossing, for a free precursor molecule in 100 Pa of the co-reactant. It's capped where the step or its reverse would outrun the collisions of hard spheres 5 Å across. Where the two bind by over about 90 kJ/mol, most of the precursor can be held as their complex, and reacts more slowly than this. It's the forward rate alone, in the high-pressure limit, so a small molecule at a reactor's pressure can be far slower, and a surface far faster. The rates aren't checked against measurements, and an error of 10 kJ/mol changes one 8-fold at 300 °C. The methods share their entropies, whose error can be tenfold too, and isn't in the spread.", "200 °C": {"log10_of_the_rate_per_s": {"ωB97M-V": -7.6, "PBE0-D3(BJ)": -6.5, "r²SCAN-D4": -4.9, "ωB97M(2)": -8.3, "CCSD(T)": -8.4}, "spread_across_methods_in_powers_of_ten": 3.5, "in_ωB97M-V": {"set_by": "the saddle", "ΔH_kJ_per_mol": 89, "log10_of_the_prefactor_of_exp(−ΔH/RT)_per_s": 2.2}}, "300 °C": {"log10_of_the_rate_per_s": {"ωB97M-V": -5.9, "PBE0-D3(BJ)": -4.9, "r²SCAN-D4": -3.7, "ωB97M(2)": -6.5, "CCSD(T)": -6.5}, "spread_across_methods_in_powers_of_ten": 2.9, "in_ωB97M-V": {"set_by": "the saddle", "ΔH_kJ_per_mol": 90, "log10_of_the_prefactor_of_exp(−ΔH/RT)_per_s": 2.3}}, "400 °C": {"log10_of_the_rate_per_s": {"ωB97M-V": -4.7, "PBE0-D3(BJ)": -3.8, "r²SCAN-D4": -2.8, "ωB97M(2)": -5.2, "CCSD(T)": -5.2}, "spread_across_methods_in_powers_of_ten": 2.4, "in_ωB97M-V": {"set_by": "the saddle", "ΔH_kJ_per_mol": 91, "log10_of_the_prefactor_of_exp(−ΔH/RT)_per_s": 2.4}}}, "species": [{"species": "Zr(MeCp)2Me(OMe)", "name": "methoxo(methyl)bis(methylcyclopentadienyl)zirconium", "formula": "C14H20OZr", "spin": "singlet", "starts_relaxed": {"by the learned potential": 32, "by DFT, until clearly higher": 2}, "in_PBE0-D3(BJ)": {"bonds_to_the_centre": [{"ligand": "MeCp", "count": 1, "binds": "by 5 of its 5 possible donor atoms", "distances_Å": {"Zr–C": [2.515, 2.541, 2.551, 2.553, 2.57]}, "sum_of_those_bonds'_orders": 1.12, "ligand's_intrinsic_charge_e": -0.31}, {"ligand": "MeCp", "count": 1, "binds": "by 5 of its 5 possible donor atoms", "distances_Å": {"Zr–C": [2.51, 2.522, 2.533, 2.543, 2.562]}, "sum_of_those_bonds'_orders": 1.15, "ligand's_intrinsic_charge_e": -0.29}, {"ligand": "Me", "count": 1, "distances_Å": {"Zr–C": 2.281}, "bond_order": 0.82, "relaxed_force_constant_N_per_m": 157, "ligand's_intrinsic_charge_e": -0.38}, {"ligand": "OMe", "count": 1, "distances_Å": {"Zr–O": 1.939}, "bond_order": 0.98, "relaxed_force_constant_N_per_m": 307, "ligand's_intrinsic_charge_e": -0.36}], "angles_degrees": {"C–Zr–MeCp": [103], "C–Zr–O": [98], "MeCp–Zr–MeCp": [130], "MeCp–Zr–O": [108, 109]}, "centre's_charge_e": {"intrinsic": 1.34, "Bader": 2.21}, "dipole_moment_D": 1.72, "highest_filled_level_eV": -6.19, "orbital_gap_eV": 5.75, "zero_point_energy_kJ_per_mol": 790.4, "entropy_at_298_K_J_per_mol_K": 577, "strongest_harmonic_infrared_bands_[cm⁻¹,km/mol]": [[807, 157], [821, 82], [1215, 386], [2982, 122], [3051, 101]], "atoms_Å": "Zr 0.000 0.000 0.000; C -1.431 -0.996 -1.813; C -2.045 -1.429 -0.616; C -3.398 -1.047 -0.125; C -1.136 -2.287 0.027; C 0.014 -2.426 -0.788; C -0.175 -1.641 -1.933; H -1.876 -0.330 -2.538; H -3.427 -1.022 0.964; H -4.147 -1.767 -0.466; H -3.692 -0.063 -0.493; H -1.287 -2.750 0.991; H 0.884 -3.021 -0.556; H 0.518 -1.530 -2.752; C 0.318 2.400 -0.744; C 1.297 2.195 0.251; C 1.376 2.875 1.575; C 2.206 1.238 -0.252; C 1.796 0.862 -1.546; C 0.619 1.578 -1.851; H -0.534 3.058 -0.658; H 2.086 3.707 1.542; H 1.710 2.190 2.356; H 0.408 3.277 1.873; H 3.069 0.859 0.273; H 2.295 0.152 -2.186; H 0.056 1.518 -2.769; C 1.390 -0.980 1.521; H 1.765 -0.230 2.225; H 0.830 -1.722 2.096; H 2.258 -1.485 1.087; C -2.056 1.685 1.907; O -1.277 0.758 1.247; H -1.771 1.747 2.964; H -3.118 1.415 1.863; H -1.949 2.688 1.473"}}, {"species": "H2O", "name": "water", "formula": "H2O", "smiles": "O", "spin": "singlet"}, {"species": "Zr(MeCp)Me(OH)(OMe)", "name": "hydroxo(methoxo)(methyl)(methylcyclopentadienyl)zirconium", "formula": "C8H14O2Zr", "spin": "singlet", "starts_relaxed": {"by the learned potential": 32, "by DFT, until clearly higher": 4}, "in_PBE0-D3(BJ)": {"bonds_to_the_centre": [{"ligand": "MeCp", "count": 1, "binds": "by 5 of its 5 possible donor atoms", "distances_Å": {"Zr–C": [2.51, 2.516, 2.527, 2.535, 2.545]}, "sum_of_those_bonds'_orders": 1.09, "ligand's_intrinsic_charge_e": -0.34}, {"ligand": "Me", "count": 1, "distances_Å": {"Zr–C": 2.25}, "bond_order": 0.83, "relaxed_force_constant_N_per_m": 170, "ligand's_intrinsic_charge_e": -0.4}, {"ligand": "OH", "count": 1, "distances_Å": {"Zr–O": 1.939}, "bond_order": 1.0, "relaxed_force_constant_N_per_m": 303, "ligand's_intrinsic_charge_e": -0.39}, {"ligand": "OMe", "count": 1, "distances_Å": {"Zr–O": 1.923}, "bond_order": 1.01, "relaxed_force_constant_N_per_m": 352, "ligand's_intrinsic_charge_e": -0.35}], "angles_degrees": {"C–Zr–MeCp": [107], "C–Zr–O": [102, 103], "MeCp–Zr–O": [115, 118], "O–Zr–O": [109]}, "centre's_charge_e": {"intrinsic": 1.48, "Bader": 2.39}, "dipole_moment_D": 2.09, "highest_filled_level_eV": -6.83, "orbital_gap_eV": 6.54, "zero_point_energy_kJ_per_mol": 526.5, "entropy_at_298_K_J_per_mol_K": 517, "strongest_harmonic_infrared_bands_[cm⁻¹,km/mol]": [[355, 141], [672, 142], [1216, 421], [2996, 107], [4007, 173]], "atoms_Å": "Zr 0.000 0.000 0.000; C 1.635 1.232 -1.462; C 0.442 1.982 -1.534; C -0.410 2.183 -2.742; C 0.208 2.515 -0.245; C 1.256 2.107 0.608; C 2.138 1.307 -0.143; H 2.078 0.679 -2.278; H -1.460 2.304 -2.472; H -0.334 1.338 -3.428; H -0.105 3.080 -3.287; H -0.635 3.127 0.034; H 1.347 2.339 1.658; H 3.030 0.823 0.224; C -2.089 0.643 0.536; H -2.127 1.284 1.422; H -2.619 1.159 -0.270; H -2.648 -0.273 0.766; O 0.575 -1.004 1.556; H 1.151 -1.184 2.292; C -0.277 -1.809 -2.706; O -0.313 -1.220 -1.453; H 0.004 -2.865 -2.630; H -1.260 -1.752 -3.186; H 0.450 -1.311 -3.360"}}, {"species": "MeCpH", "name": "1-methylcyclopentadiene", "formula": "C6H8", "smiles": "CC1=CC=CC1", "spin": "singlet"}], "run_times": ["search over shapes, conformers and spins, with the learned potential OrbMol-v2, 4 runs (3 to 36 atoms): 13 to 282 s each on 4 vCPUs (AMD EPYC).", "PBE0-D3(BJ) relaxations and vibrations, in the DFT code, 2 runs (25 to 36 atoms): 672 to 814 s each on 16 vCPUs (AMD EPYC).", "single points in four functionals, with PBE0's charges and bond orders, in the DFT code, 3 runs (25 to 39 atoms): 148 to 372 s each on 16 vCPUs (AMD EPYC).", "PBE0-D3(BJ) relaxations and vibrations, in the DFT code, 2 runs (3 to 14 atoms): 7 to 38 s each on 4 vCPUs (AMD EPYC).", "single points in four functionals, with PBE0's charges and bond orders, in the DFT code, 2 runs (3 to 14 atoms): 13 to 54 s each on 4 vCPUs (AMD EPYC).", "PBE0 single points without and with spin–orbit coupling, in the DFT code, 2 runs (36 to 39 atoms): 46 to 53 s each on 16 vCPUs (AMD EPYC).", "CCSD(T) in a triple-zeta basis, and MP2 in a quadruple-zeta one, in the DFT code, 2 runs (25 to 36 atoms): 39 to 147 s each on one H100.", "PBE0 single points without and with spin–orbit coupling, in the DFT code, 2 runs (3 to 14 atoms): 3 to 6 s each on 4 vCPUs (AMD EPYC).", "CCSD(T) in a triple-zeta basis, and MP2 in a quadruple-zeta one, in the DFT code (3 atoms): 3 s on 4 vCPUs (AMD EPYC).", "PBE0 single points without and with spin–orbit coupling, in the DFT code (25 atoms): 34 s on 8 vCPUs (AMD EPYC).", "CCSD(T) in a triple-zeta basis, and MP2 in a quadruple-zeta one, in the DFT code (14 atoms): 27 s on 16 vCPUs (AMD EPYC).", "search for the saddle point, with the learned potential OrbMol-v2 (39 atoms): 1,618 s on 4 vCPUs (AMD EPYC).", "PBE0-D3(BJ) saddle search and vibrations, in the DFT code (39 atoms): 590 s on 16 vCPUs (AMD EPYC).", "CCSD(T) in a triple-zeta basis, and MP2 in a quadruple-zeta one, in the DFT code (39 atoms): 184 s on one H200."]}